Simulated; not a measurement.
{"formula": "Mg2Ni3Si5", "space_group": "Cmc2_1", "property": "plasma frequency and Fermi velocity", "method": {"name": "r²SCAN", "program": "The DFT code and BoltzTraP2 26.3.1", "known_error": "In our tests on 28 metals, its plasma frequencies missed the measured ones by 13% in the median and were mostly too high, most of all in the magnets Fe and FeSn, at 1.7 and 2.6 times the measured."}, "notes": ["BoltzTraP2 interpolated the bands from 1008 irreducible k-points. The sums over the Fermi surface are at 300 K, without spin–orbit coupling. The plasma frequency is Drude's, unscreened. All electrons are taken to have one mean free path λ, which isn't calculated. Correlations that make electrons heavier are left out."], "values": {"plasma_frequency_eV": 3.88, "rms_fermi_velocity_1e5_m_per_s": 5.42, "resistivity_times_mean_free_path_1e-16_ohm_m2": 19.0, "lowest_plasma_frequency_eV": 2.33, "highest_plasma_frequency_eV": 5.28, "resistivity_times_mean_free_path_along_best_axis_1e-16_ohm_m2": 10.5, "resistivity_times_mean_free_path_along_worst_axis_1e-16_ohm_m2": 47.7}, "structure": {"cell": {"a": 3.775, "b": 22.313, "c": 6.402}, "sites": [["Mg", "4a", 0, 0.024, 0], ["Mg", "4a", 0, 0.3255, 0.0528], ["Ni", "4a", 0, 0.111, 0.7544], ["Ni", "4a", 0, 0.274, 0.5664], ["Ni", "4a", 0, 0.4478, 0.7822], ["Si", "4a", 0, 0.0985, 0.3908], ["Si", "4a", 0, 0.2071, 0.863], ["Si", "4a", 0, 0.2107, 0.2684], ["Si", "4a", 0, 0.3802, 0.487], ["Si", "4a", 0, 0.4484, 0.1586]], "relaxed_in": "r²SCAN", "starting_structure": "a calculated one from the Alexandria database"}, "ground_state": {"method": "r²SCAN", "program": "dft", "energy_above_hull_meV_per_atom": 85, "magnetic_order": "none"}, "notes_on_the_results": {"notes": ["The plasma frequency is 5.28 eV along a, 3.44 along c and 2.33 along b, with a root mean square of 3.88. On their own k-mesh, these sums have 0.26 states per eV and atom at the Fermi level.", "The resistivity times λ is 10.5 × 10⁻¹⁶ Ω m² along a, 23.9 along c and 47.7 along b, with a harmonic mean of 19.0."]}, "run_times": {"this_property": ["r²SCAN single point with band energies, 8 runs (20 atoms, 240 k-points): from 32 s (bands at 68 k-points) to 96 s (bands at 320 k-points) on 16 vCPUs (Intel Xeon), summing to 9.0 min.", "BoltzTraP2, band interpolation and Boltzmann transport, 4 runs (20 atoms, 9 bands): from 3 s (68 irreducible k-points) to 7 s (1,008 irreducible k-points) on 4 vCPUs (AMD EPYC), summing to 17 s.", "Together these used 2.4 vCPU-hours."]}}